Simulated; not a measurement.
{"formula": "CuSbS2", "space_group": "Pnma", "property": "refractive index and optical absorption", "method": {"name": "r²SCAN+rVV10 by independent particles, moved to HSE06's gap, without excitons, local fields, phonons or spin–orbit coupling", "program": "dft", "known_error": "In our tests on 54 crystals with direct gaps over 1.2 eV, it missed the refractive index measured below the gap by 3% on average, while Abbe numbers were about a quarter too high, and absorption near the edge was often only half the measured."}, "notes": ["Local fields would lower the index and the absorption most for light polarised perpendicular to its layers. In our tests on four layered semiconductors, that index less the one within the layers was 0.2 to 0.6 too high, so a large birefringence may be half the real one, and a small one many times too small or of the wrong sign. If p, d or f levels of Sb form a band edge, spin–orbit coupling mixes them, which can brighten a weak or forbidden transition, though not one that parity forbids, and can shrink the spread between polarisations.", "The onsets share the error of HSE06's gap. In our tests on 80 compounds of Cu or Ag, HSE06 missed the measured gap by 0.35 eV on average, and was usually too narrow.", "Coordinates of k are in the reciprocal axes of the conventional cell.", "The remaining notes are on the crystal's structure and ground state.", "A crystal with this formula and space group has been made, but this one began from another, predicted structure, and needn't have the same arrangement of atoms.", "r²SCAN+rVV10 puts Cu's and Ag's filled d levels too high, so such a compound's gap is typically 0.6 to 1.1 eV too narrow, and can close."], "caution": "Some of these results are doubtful; see the notes after them.", "structure": {"cell": {"a": 14.874, "b": 3.859, "c": 6.198}, "sites": [["Cu", "4c", 0.0408, 0.25, 0.0852], ["Sb", "4c", 0.37, 0.25, 0.9823], ["S", "4c", 0.0196, 0.25, 0.7254], ["S", "4c", 0.1822, 0.25, 0.2279]], "relaxed_in": "r²SCAN+rVV10", "starting_structure": "a calculated one from the Alexandria database"}, "values": {"refractive_index_at_long_wavelengths": 3.37, "electronic_permittivity": 11.4, "refractive_index_at_589_nm": 4.56, "refractive_index_at_589_nm_by_polarisation": {"along a": 4.65, "along b": 4.89, "along c": 4.12}, "birefringence_at_long_wavelengths": 0.143, "birefringence_at_589_nm": 0.779, "abbe_number": null, "onset_of_direct_absorption_at_1_per_μm_eV": 1.64, "onset_above_band_gap_eV": 0.15, "onset_of_direct_absorption_at_10_per_μm_eV": 2.01, "direct_absorption_at_589_nm_per_μm": 18, "efficiency_of_an_ideal_solar_cell_0.5_μm_thick_by_direct_absorption_percent": 27.3}, "ground_state": {"method": "r²SCAN+rVV10", "program": "dft", "energy_above_hull_meV_per_atom": 99, "magnetic_order": "none"}, "notes_on_the_results": {"notes": ["Every transition is moved up by 0.52 eV, which makes the least direct gap 1.52 eV, as in HSE06. That is also its band gap, to within 0.02 eV.", "The transition across r²SCAN+rVV10's least direct gap, at a point near k = (0.18, 0, 0), is weak: its Kane energy 2|p|²/m is 0.07 eV, as a mean over polarisations (0.00 along a, 0.00 along b and 0.22 along c). The first transition at that point whose mean Kane energy is 1 eV or more lies 0.65 eV higher.", "Some polarisation reaches 1 per μm at 1.61 eV, and at 1.78 eV all of them do, a spread of 0.17 eV. By axis, it is first reached at 1.65 eV along a, 1.78 eV along b and 1.61 eV along c.", "Up to 9 eV, the mean ε₂, smoothed by 0.1 eV, has peaks of 16 at 2.8 eV and 9.2 at 5.9 eV.", "Light of 589 nm lies above the direct gap, so the index there is the real part of a complex one, which we haven't tested and which can change fast with the wavelength. The mean index rises by 0.1883 from 656 to 486 nm, for an Abbe number of 18.9, which doesn't count, since the crystal absorbs at or near those wavelengths.", "Sunlight (AM1.5G) offers 29.1 mA/cm² above the band gap of 1.50 eV, of which a film 500 nm thick on a mirror, with no reflection at its front, absorbs 24.8. With only the radiative loss of a perfect absorber with that gap, a film's efficiency would be 27.3%.", "Spin–orbit coupling, which is left out, narrows the least direct gap by 0.07 eV, and may move the onsets by as much.", "The remaining notes are on the crystal's structure and ground state.", "Another structure of this formula, a measured one (COD 9009503) in space group Pnma too but with its atoms arranged differently, lies 97 meV per atom below the crystal."]}, "run_times": {"this_property": ["HSE06 single point with band energies (16 atoms, 64 k-points, bands at 5 k-points): 31 s on 32 vCPUs (AMD EPYC).", "r²SCAN+rVV10 single point with independent-particle optics (16 atoms, 48 k-points, 24-point k-mesh for the optics, 159 bands, k·p interpolation between the k-points): 80 s on 4 vCPUs (AMD EPYC).", "r²SCAN+rVV10 single point with independent-particle optics (16 atoms, 48 k-points, 1 k-point for the optics, 24 empty bands): 44 s on 4 vCPUs (AMD EPYC).", "Together these used 25 vCPU-minutes."]}}